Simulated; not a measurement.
{"formula": "Fe3RhIr", "space_group": "Cmcm", "property": "plasma frequency and Fermi velocity", "method": {"name": "r²SCAN", "program": "The DFT code and BoltzTraP2 26.3.1", "known_error": "In our tests on 28 metals, its plasma frequencies missed the measured ones by 13% in the median and were mostly too high, most of all in the magnets Fe and FeSn, at 1.7 and 2.6 times the measured."}, "notes": ["BoltzTraP2 interpolated the bands from 1164 irreducible k-points. The sums over the Fermi surface are at 300 K, without spin–orbit coupling. The plasma frequency is Drude's, unscreened. All electrons are taken to have one mean free path λ, which isn't calculated. Correlations that make electrons heavier are left out.", "These are the figures of the magnetic order that is given, and can change much with that order.", "The remaining notes are on the crystal's structure and ground state.", "r²SCAN puts the magnetic metals Cr, Fe and Co too low in energy beside many of their compounds, so one that has been made can seem unstable, most of all where that element is among its competing phases.", "The magnetic orders were compared without spin–orbit coupling, which is strong on Rh and Ir, and can change which is lowest.", "r²SCAN can give a metal moments that are too large, or that the real one lacks, and can choose the wrong order."], "values": {"plasma_frequency_eV": 5.24, "rms_fermi_velocity_1e5_m_per_s": 4.3, "resistivity_times_mean_free_path_1e-16_ohm_m2": 10.9, "lowest_plasma_frequency_eV": 5.1, "highest_plasma_frequency_eV": 5.32, "resistivity_times_mean_free_path_along_best_axis_1e-16_ohm_m2": 10.4, "resistivity_times_mean_free_path_along_worst_axis_1e-16_ohm_m2": 11.8, "spin_polarisation_of_current_percent": 57}, "structure": {"cell": {"a": 4.184, "b": 15.06, "c": 4.183}, "sites": [["Fe", "4c", 0, 0.0466, 0.25], ["Fe", "4c", 0, 0.25, 0.25], ["Fe", "4c", 0, 0.4532, 0.25], ["Rh", "4c", 0, 0.649, 0.25], ["Ir", "4c", 0, 0.8515, 0.25]], "relaxed_in": "r²SCAN", "starting_structure": "a calculated one from the Alexandria database"}, "ground_state": {"method": "r²SCAN", "program": "dft", "energy_above_hull_meV_per_atom": 19, "magnetic_order": "ferromagnetic"}, "notes_on_the_results": {"notes": ["The plasma frequency is 5.32 eV along b, 5.28 along a and 5.10 along c, with a root mean square of 5.24.", "The resistivity times λ is 10.4 × 10⁻¹⁶ Ω m² along a, 10.7 along c and 11.8 along b, with a harmonic mean of 10.9.", "The mean plasma frequency is 4.64 eV for the majority spin and 2.43 eV for the minority spin, which add in squares. In these sums the two spins have 0.11 and 0.63 states per eV and atom, with root-mean-square velocities of 9.74 and 2.17 × 10⁵ m/s. With one relaxation time, the current's spin polarisation is 57%, in favour of the majority spin.", "The remaining notes are on the crystal's structure and ground state.", "The crystal's relaxation began in space group P2_1/m with 10 atoms in the primitive cell, and ended within 0.03 Å of the higher symmetry of space group Cmcm."]}, "run_times": {"this_property": ["r²SCAN single point with band energies, 9 runs (10 atoms, 672 k-points, spin-polarised): from 20 s to 1.8 min (both of those: bands at 291 k-points) on 16 vCPUs, summing to 6.7 min.", "BoltzTraP2, band interpolation and Boltzmann transport, 3 runs (10 atoms, 18 bands): from 41 s (161 irreducible k-points) to 51 s (446 irreducible k-points) on 4 vCPUs (Intel Xeon), summing to 2.3 min.", "Together these used 2.0 vCPU-hours."]}}